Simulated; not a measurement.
{"material": "amorphous SiO₂/largely crystalline HfO₂ with an oxide layer of 50% Ta and 50% Zr, at 10.9×10¹⁴ cations/cm²", "family": "thinner and thicker dipole layers between amorphous silica and largely crystalline hafnia", "design": {"dopant": "Ta", "codopant": "Zr", "share": 50, "cations": 12}, "added_cations_1e14_per_cm2": {"Ta": 5.44, "Zr": 5.44}, "method": "Learned potentials made this structure. NEP89 quenched the two films, and PET-MAD relaxed them, and then, with every mass set to 25 u, melted the middle of the stack at 5000 K, held it at 3200 K for 4.5 ps, cooled it to 1400 K in 9 ps and then to 100 K, and relaxed it. r²SCAN at 500 eV (PAW, Γ point, dipole correction) then relaxed it for up to 12 steps, towards 0.12 eV/Å. Atoms tagged 0 stayed where the potentials put them, and those tagged 2 moved as one body. The undoped stacks' and crystalline oxides' values were calculated beforehand in the DFT code, with the same PAW files. A threshold shift is the vacuum step of a blank, which is the same stack with a layer of HfO₂, less this stack's. The blank's layer has as many cations as this one. What HSE06 adds to the blank is taken from a blank with eight. No cell was tested for whether bonds still join the silica to the hafnia.", "check_against_measurements": "At this dose the method failed its check. With La, Al and Y, mean shifts from the blank were 0.37 V off, where predicting no shift gives 0.29, though the three came out in the measured order. From the stack with no layer, which wasn't the check's zero, they were 0.20 V off. The measured values were interpolated or scaled from other doses, and the other elements and quantities are unchecked at this one. Measured with Ta alone, in other stacks: about +0.1 V from a cap of unknown dose (Sato et al., VLSI Symposium 2008). No measured shift was compared for Zr.", "limits": "There is no silicon channel, gate metal or fixed charge, and the layer was put at the interface by hand. The potentials have no explicit long-range electrostatics. PET-MAD's energies favour large dipoles more than r²SCAN's do, so it probably exaggerates differences between layers. The slab's free faces can set its gap. The melt's height is fixed by an assumed volume for each oxide, which the added thickness mostly repeats.", "note": "This is one small glass. Its step scatters from glass to glass by 0.6 to 1.2 V, depending on the layer, so only the mean of many is a prediction. A state's shares are as the DFT code divides it among the atoms, and another division would give other shares.", "zero_of_the_shifts": "The blank only adds HfO₂ to HfO₂, which should shift nothing, yet its vacuum step lies 0.41 ± 0.05 V from that of the stack with no layer, for an unknown cause. So the zero of these shifts is unsure by about that much, and those from the blank were mostly more negative than the measured ones. This layer's mean shift is negative from the blank and positive from the stack with no layer, so the calculation doesn't show which way it moves a threshold.", "threshold_shift_of_all_cells_V": {"mean": -0.177, "standard_error": 0.065, "cells": 128, "mean_from_the_stack_with_no_layer": 0.232}, "r2SCAN": {"vacuum_step_hafnia_less_silica_eV": -1.265, "slab_gap_eV": 4.11, "highest_filled_state_shares": {"Si": 0.0, "O": 0.96, "Hf": 0.01, "Ta": 0.02, "Zr": 0.01}, "lowest_empty_state_shares": {"Si": 0.0, "O": 0.34, "Hf": 0.09, "Ta": 0.56, "Zr": 0.01}, "threshold_shift_V": -0.706, "largest_force_left_eV_per_angstrom": 0.065, "dopants": {"Ta": {"effective_coordination_number": 5.05, "oxygen_bond_angstrom": 1.943, "share_of_its_oxygens_on_Si": 0.04, "share_of_its_oxygens_on_Hf": 0.46}, "Zr": {"effective_coordination_number": 4.83, "oxygen_bond_angstrom": 2.049, "share_of_its_oxygens_on_Si": 0.39, "share_of_its_oxygens_on_Hf": 0.29}}, "Si_O_Si_bridges": 42, "oxygens_on_one_Si": 12, "O_O_bonds": 0}, "structure_from_the_learned_potentials": {"cell_angstrom": [10.5, 10.5, 31.0], "elements": "Si O Si O O Si Si O Si O O O O Si O Si O O O O Si O Si O O Si Si Si O O O O Si O O Si O O O Si O O O Si O Si O O O O O O O Si Si O O O O O O O Si Si Si O Si O O Si O O O Hf O O O Hf Hf O Hf O O O O O O O O O O Hf O O O Hf O O O Hf O O O O O Hf O O O Hf O Hf O Hf Hf O Hf O O O O O Hf Hf O Hf Hf O O O Hf O Hf Hf O O Hf O O O Hf O Hf Hf Ta Zr O O O Ta O O O O Zr Zr O O O O O O O Ta O Ta Zr O Ta O O O O Zr O O Ta Zr O O O O O", "tags": "000011000110111111111010000111101010110101001101010011001110000000001100122111212212122122211111112122112221221221221211122211112212211221222111111111111111111111111111111111111111111", "positions_angstrom": [[4.75, 7.036, 8.773], [2.42, 5.132, 6.028], [0.911, 1.338, 6.292], [9.968, 1.146, 5.523], [5.482, 0.255, 13.129], [7.244, 5.534, 9.447], [4.015, 5.354, 6.405], [6.361, 6.863, 8.983], [9.177, 10.267, 5.956], [10.316, 8.068, 10.088], [1.308, 9.168, 15.543], [8.077, 5.046, 8.126], [1.765, 4.525, 14.881], [6.012, 3.015, 11.008], [6.315, 4.356, 10.101], [10.45, 8.28, 11.702], [2.944, 4.923, 10.471], [9.229, 7.477, 12.385], [4.383, 2.968, 11.285], [2.162, 8.917, 9.482], [1.694, 4.763, 9.474], [4.184, 5.686, 8.014], [3.659, 9.308, 10.12], [8.884, 2.545, 8.238], [4.571, 6.675, 5.617], [6.017, 2.934, 6.38], [1.333, 4.062, 6.621], [4.711, 9.366, 13.044], [3.576, 9.529, 11.804], [9.202, 7.706, 21.557], [4.518, 0.077, 9.467], [9.097, 10.41, 7.596], [0.367, 3.732, 11.848], [2.568, 8.235, 5.636], [1.937, 3.647, 12.469], [8.727, 3.839, 7.265], [8.339, 0.663, 12.447], [6.496, 1.676, 10.136], [7.56, 3.459, 6.176], [8.683, 5.958, 12.159], [10.188, 4.301, 6.628], [6.727, 2.944, 12.426], [1.618, 2.688, 5.786], [0.97, 7.788, 8.989], [1.329, 6.246, 9.014], [9.696, 0.801, 11.666], [4.386, 8.223, 7.713], [10.354, 2.229, 12.168], [6.209, 0.022, 7.632], [9.654, 0.81, 10.043], [0.701, 8.116, 7.454], [10.209, 9.089, 5.436], [0.486, 4.035, 10.276], [3.447, 2.466, 17.236], [6.171, 10.5, 6.002], [0.667, 1.459, 7.892], [8.338, 5.879, 10.575], [4.295, 7.767, 10.133], [3.707, 6.631, 15.284], [5.818, 1.536, 5.541], [7.659, 10.104, 5.426], [1.819, 3.884, 8.142], [4.148, 8.184, 6.09], [5.887, 1.155, 8.742], [1.2, 8.951, 6.15], [4.926, 4.071, 5.988], [9.696, 1.158, 8.482], [5.078, 9.391, 5.501], [9.884, 4.847, 12.489], [3.436, 4.177, 11.829], [1.77, 10.483, 6.162], [5.759, 2.565, 7.951], [6.559, 7.879, 21.887], [4.194, 2.589, 25.149], [0.194, 9.593, 23.561], [6.582, 4.285, 21.861], [3.76, 2.668, 20.006], [5.132, 9.642, 21.482], [6.86, 7.839, 24.047], [7.113, 2.452, 15.436], [4.197, 6.088, 25.148], [3.051, 0.84, 25.571], [8.933, 9.488, 19.954], [5.493, 7.838, 25.519], [6.655, 7.703, 15.767], [0.196, 6.091, 23.561], [5.444, 9.592, 23.563], [1.314, 9.737, 20.084], [0.241, 4.339, 25.516], [7.97, 2.589, 23.758], [7.972, 6.09, 23.756], [0.333, 2.214, 18.032], [9.013, 6.012, 19.681], [6.597, 0.856, 21.862], [9.148, 2.408, 19.5], [5.078, 6.165, 21.464], [6.607, 2.536, 19.91], [1.35, 0.956, 21.916], [8.3, 4.34, 25.569], [10.432, 6.032, 21.396], [5.442, 2.591, 23.562], [3.052, 7.84, 25.57], [2.537, 8.552, 17.858], [1.27, 7.755, 21.76], [0.191, 2.588, 23.558], [9.446, 2.588, 25.146], [3.05, 4.34, 25.574], [1.223, 2.646, 19.922], [5.492, 4.338, 25.518], [9.448, 9.588, 25.149], [9.273, 4.266, 21.506], [9.445, 6.088, 25.146], [0.244, 0.84, 25.518], [7.701, 4.335, 20.133], [1.609, 4.34, 24.045], [2.722, 9.59, 23.759], [2.636, 0.896, 20.256], [5.444, 6.089, 23.561], [1.791, 0.856, 13.52], [7.109, 4.422, 18.083], [1.34, 4.346, 21.918], [8.302, 0.841, 25.573], [4.196, 9.59, 25.148], [6.859, 0.84, 24.048], [1.108, 5.769, 19.77], [10.386, 9.51, 21.434], [7.827, 0.762, 20.09], [8.712, 6.125, 16.894], [2.719, 2.59, 23.76], [2.723, 6.088, 23.759], [5.212, 2.603, 21.463], [5.492, 0.841, 25.52], [1.609, 0.839, 24.044], [2.626, 4.373, 20.296], [9.298, 0.834, 21.583], [7.971, 9.59, 23.765], [1.611, 7.84, 24.045], [4.049, 0.888, 21.756], [8.302, 7.837, 25.573], [0.243, 7.841, 25.517], [6.858, 4.34, 24.045], [0.142, 7.827, 18.638], [1.632, 2.462, 14.594], [10.391, 2.541, 21.448], [0.46, 9.12, 17.273], [6.99, 1.367, 13.707], [0.378, 2.183, 16.017], [3.046, 4.083, 17.558], [2.392, 1.519, 18.042], [6.651, 6.212, 17.116], [7.389, 5.739, 13.073], [3.258, 2.299, 15.639], [0.02, 9.915, 12.056], [6.025, 5.216, 15.668], [6.85, 2.478, 17.324], [5.648, 6.176, 13.876], [4.92, 6.865, 17.616], [0.043, 0.245, 18.0], [5.415, 9.702, 16.993], [7.579, 0.626, 17.922], [6.521, 9.539, 20.032], [7.405, 7.871, 18.28], [3.752, 9.228, 14.4], [7.327, 9.401, 16.632], [3.788, 9.717, 19.896], [2.594, 5.423, 16.183], [4.065, 8.408, 16.548], [1.296, 7.863, 12.472], [10.14, 5.996, 18.027], [7.454, 10.324, 15.099], [1.201, 6.422, 16.806], [5.504, 7.975, 13.008], [4.062, 4.393, 21.763], [2.58, 8.013, 19.992], [4.966, 2.189, 17.586], [4.258, 5.078, 12.868], [7.693, 7.931, 20.185], [1.842, 9.436, 13.654], [6.574, 6.143, 20.086], [4.004, 7.915, 21.616], [3.622, 6.12, 19.947], [9.252, 8.911, 16.574], [10.474, 4.182, 17.859]]}, "structure_after_r2SCAN": {"cell_angstrom": [10.5, 10.5, 31.0], "elements": "Si O Si O O Si Si O Si O O O O Si O Si O O O O Si O Si O O Si Si Si O O O O Si O O Si O O O Si O O O Si O Si O O O O O O O Si Si O O O O O O O Si Si Si O Si O O Si O O O Hf O O O Hf Hf O Hf O O O O O O O O O O Hf O O O Hf O O O Hf O O O O O Hf O O O Hf O Hf O Hf Hf O Hf O O O O O Hf Hf O Hf Hf O O O Hf O Hf Hf O O Hf O O O Hf O Hf Hf Ta Zr O O O Ta O O O O Zr Zr O O O O O O O Ta O Ta Zr O Ta O O O O Zr O O Ta Zr O O O O O", "tags": "000011000110111111111010000111101010110101001101010011001110000000001100122111212212122122211111112122112221221221221211122211112212211221222111111111111111111111111111111111111111111", "positions_angstrom": [[4.75, 7.036, 8.773], [2.42, 5.132, 6.028], [0.911, 1.338, 6.292], [9.968, 1.146, 5.523], [5.479, 0.367, 12.921], [7.244, 5.538, 9.436], [4.015, 5.354, 6.405], [6.361, 6.863, 8.983], [9.177, 10.267, 5.956], [10.268, 8.066, 10.029], [1.257, 9.13, 15.266], [8.077, 5.046, 8.126], [1.765, 4.509, 14.704], [6.033, 3.032, 10.959], [6.287, 4.369, 10.047], [10.441, 8.255, 11.637], [2.991, 4.918, 10.399], [9.241, 7.474, 12.366], [4.414, 2.96, 11.266], [2.14, 8.943, 9.458], [1.71, 4.783, 9.45], [4.184, 5.686, 8.014], [3.647, 9.323, 10.06], [8.884, 2.545, 8.238], [4.571, 6.675, 5.617], [6.017, 2.934, 6.38], [1.333, 4.062, 6.621], [4.769, 9.446, 12.92], [3.569, 9.554, 11.732], [9.057, 7.668, 21.279], [4.509, 0.103, 9.433], [9.097, 10.41, 7.596], [0.372, 3.767, 11.795], [2.568, 8.235, 5.636], [1.962, 3.659, 12.358], [8.727, 3.839, 7.265], [8.405, 0.658, 12.43], [6.519, 1.674, 10.121], [7.56, 3.459, 6.176], [8.682, 5.958, 12.158], [10.188, 4.301, 6.628], [6.815, 3.008, 12.34], [1.618, 2.688, 5.786], [0.97, 7.788, 8.989], [1.372, 6.266, 9.0], [9.755, 0.8, 11.648], [4.386, 8.223, 7.713], [10.406, 2.246, 12.135], [6.209, 0.022, 7.632], [9.684, 0.814, 10.037], [0.701, 8.116, 7.454], [10.209, 9.089, 5.436], [0.471, 4.097, 10.239], [3.378, 2.473, 16.989], [6.171, 10.5, 6.002], [0.667, 1.459, 7.892], [8.331, 5.86, 10.578], [4.268, 7.776, 10.112], [3.6, 6.68, 15.054], [5.818, 1.536, 5.541], [7.659, 10.104, 5.426], [1.819, 3.884, 8.142], [4.148, 8.184, 6.09], [5.887, 1.155, 8.742], [1.2, 8.951, 6.15], [4.926, 4.071, 5.988], [9.696, 1.158, 8.482], [5.078, 9.391, 5.501], [9.886, 4.847, 12.48], [3.478, 4.195, 11.761], [1.77, 10.483, 6.162], [5.759, 2.565, 7.951], [6.41, 7.821, 21.576], [4.023, 2.561, 24.831], [0.023, 9.564, 23.242], [6.415, 4.285, 21.556], [3.646, 2.632, 19.687], [4.985, 9.621, 21.161], [6.689, 7.811, 23.728], [7.201, 2.463, 15.306], [4.026, 6.059, 24.83], [2.88, 0.811, 25.253], [8.818, 9.444, 19.662], [5.322, 7.809, 25.2], [6.411, 7.669, 15.565], [0.025, 6.063, 23.242], [5.274, 9.563, 23.244], [1.189, 9.717, 19.781], [0.07, 4.31, 25.197], [7.799, 2.561, 23.439], [7.802, 6.061, 23.437], [0.222, 2.162, 17.694], [8.854, 5.999, 19.415], [6.439, 0.821, 21.562], [9.019, 2.35, 19.172], [4.904, 6.13, 21.144], [6.505, 2.496, 19.633], [1.205, 0.933, 21.596], [8.13, 4.311, 25.25], [10.298, 5.986, 21.08], [5.271, 2.562, 23.244], [2.882, 7.812, 25.252], [2.43, 8.48, 17.58], [1.119, 7.711, 21.432], [0.02, 2.56, 23.24], [9.275, 2.56, 24.827], [2.879, 4.312, 25.255], [1.093, 2.602, 19.596], [5.321, 4.31, 25.2], [9.278, 9.56, 24.831], [9.132, 4.219, 21.209], [9.274, 6.06, 24.828], [0.073, 0.812, 25.199], [7.567, 4.317, 19.881], [1.438, 4.311, 23.726], [2.552, 9.562, 23.44], [2.508, 0.866, 19.935], [5.274, 6.06, 23.243], [1.875, 0.831, 13.297], [6.987, 4.381, 17.862], [1.192, 4.307, 21.596], [8.132, 0.813, 25.255], [4.025, 9.561, 24.829], [6.688, 0.811, 23.729], [0.926, 5.662, 19.437], [10.26, 9.474, 21.121], [7.712, 0.706, 19.831], [8.533, 6.099, 16.649], [2.549, 2.562, 23.442], [2.552, 6.06, 23.44], [5.065, 2.57, 21.148], [5.322, 0.813, 25.202], [1.438, 0.81, 23.725], [2.482, 4.324, 19.961], [9.164, 0.801, 21.293], [7.8, 9.561, 23.446], [1.44, 7.811, 23.726], [3.899, 0.862, 21.443], [8.131, 7.808, 25.254], [0.072, 7.812, 25.198], [6.687, 4.311, 23.726], [0.034, 7.77, 18.372], [1.626, 2.443, 14.334], [10.266, 2.505, 21.126], [0.368, 9.038, 16.971], [7.012, 1.412, 13.593], [0.314, 2.14, 15.694], [2.947, 4.077, 17.343], [2.303, 1.503, 17.74], [6.492, 6.15, 16.984], [7.394, 5.768, 13.079], [3.238, 2.294, 15.39], [0.053, 9.888, 12.006], [5.872, 5.175, 15.529], [6.8, 2.426, 17.162], [5.635, 6.287, 13.798], [4.751, 6.817, 17.432], [-0.013, 0.186, 17.663], [5.344, 9.701, 16.87], [7.522, 0.541, 17.676], [6.406, 9.503, 19.752], [7.278, 7.851, 18.01], [3.818, 9.289, 14.276], [7.225, 9.359, 16.434], [3.667, 9.7, 19.57], [2.51, 5.474, 15.99], [4.036, 8.412, 16.326], [1.332, 7.809, 12.292], [10.002, 5.944, 17.731], [7.296, 10.278, 14.899], [1.011, 6.415, 16.487], [5.569, 8.067, 12.834], [3.908, 4.353, 21.44], [2.447, 8.002, 19.679], [4.901, 2.187, 17.324], [4.284, 5.128, 12.77], [7.572, 7.886, 19.924], [1.914, 9.413, 13.426], [6.395, 6.116, 19.741], [3.858, 7.9, 21.302], [3.442, 6.092, 19.656], [9.144, 8.847, 16.294], [10.324, 4.129, 17.526]]}, "run_times": ["melt and quench of 2 cells with the learned potential PET-MAD, 64 runs (183 atoms): 2,191 to 5,471 s each on 4 vCPUs (AMD EPYC, Intel Xeon).", "r²SCAN relaxation, 128 runs (183 atoms): 156 to 1,100 s each on 16 vCPUs (AMD EPYC, Intel Xeon).", "HSE06 single point, 4 runs (183 atoms): 549 to 808 s each on 16 vCPUs (AMD EPYC)."]}